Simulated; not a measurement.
{"formula": "Pd2AgSb", "space_group": "Fm-3m", "property": "plasma frequency and Fermi velocity", "method": {"name": "r²SCAN", "program": "The DFT code and BoltzTraP2 26.3.1", "known_error": "In our tests on 28 metals, its plasma frequencies missed the measured ones by 13% in the median and were mostly too high, most of all in the magnets Fe and FeSn, at 1.7 and 2.6 times the measured."}, "notes": ["BoltzTraP2 interpolated the bands from 104 irreducible k-points. The sums over the Fermi surface are at 300 K, without spin–orbit coupling. The plasma frequency is Drude's, unscreened. All electrons are taken to have one mean free path λ, which isn't calculated. Correlations that make electrons heavier are left out."], "values": {"plasma_frequency_eV": 6.31, "rms_fermi_velocity_1e5_m_per_s": 7.19, "resistivity_times_mean_free_path_1e-16_ohm_m2": 10.3}, "structure": {"cell": {"a": 6.496}, "sites": [["Pd", "8c", 0.25, 0.25, 0.25], ["Ag", "4a", 0, 0, 0], ["Sb", "4b", 0.5, 0.5, 0.5]], "relaxed_in": "r²SCAN", "starting_structure": "a calculated one from the Alexandria database"}, "ground_state": {"method": "r²SCAN", "program": "dft", "energy_above_hull_meV_per_atom": 43, "magnetic_order": "none"}, "notes_on_the_results": {"notes": ["On their own k-mesh, these sums have 0.51 states per eV and atom at the Fermi level."]}, "run_times": {"this_property": ["r²SCAN single point with band energies, 3 runs (4 atoms, 9×9×9 k-mesh): from 6 s (bands at 45 k-points) to 9 s (bands at 320 k-points) on 4 vCPUs (AMD EPYC), summing to 21 s.", "BoltzTraP2, band interpolation and Boltzmann transport, 2 runs (4 atoms, 3 bands): 11 s (104 irreducible k-points) and 12 s (45 irreducible k-points) on 4 vCPUs (AMD EPYC).", "Together these used 2.9 vCPU-minutes."]}}